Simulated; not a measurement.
{"formula": "La3YAg4", "space_group": "P4/mmm", "property": "orbital make-up of the electronic states", "method": {"name": "r²SCAN, with Löwdin's projections of the states", "program": "our DFT code", "known_error": "In our tests on 61 crystals, our DFT code and VASP agreed within 0.05 eV on a centre and 1 point on a share nine times in ten, but another choice of orbitals often changes a share by 10 to 60% of itself, and typically moves a centre by 0.1 eV, or by 0.3 for an early metal's d and 0.7 for a metal's p."}, "notes": ["Our DFT code projects the states on free atoms' orbitals, made orthogonal by Löwdin's method, and our own script averages over energy, so counts and shares are approximate.", "A shell's centre is the mean energy of the middle 80% of its filled states, over all its element's atoms, and its marks are the means around their 10% and 90% points. Its count includes its share of the bonds, so a formally empty shell has one too.", "Energies are from the Fermi level, and states are counted down to −12 eV, or −17 for La 5d and Y 4d. A shell may have gaps between its marks, so its centre is a mean and needn't be a level. Weight in a distant band can pull a mark far out, and the centre too.", "Densities of states are of both spins, and are converged to about 5%, except beside narrow peaks and in dips. Those at the Fermi level are averaged over about 0.1 eV, so beside a steep edge they take in its tail.", "The rest of the states lies in shells that aren't named, such as most elements' outer s, or in no orbital, as between the atoms. Most metals' empty p shells aren't projected on, so their neighbours' counts and shares take in part of that weight.", "The d shells of La and Y are wide enough to take in part of the neighbours' states, so their weight in the filled states and at the Fermi level can be too high.", "The f shell of La is empty in the free atom, so its count is mixed in from other states, and its weight in the filled states and at the Fermi level depends much on the projection."], "values": {"filled_shells": {"La 5d": {"electrons_per_atom": 2.3, "centre_eV": -1.7, "lower_mark_eV": -4.9, "upper_mark_eV": -0.2}, "La 4f": {"electrons_per_atom": 0.1, "centre_eV": -1.46, "lower_mark_eV": -5.1, "upper_mark_eV": -0.1}, "Y 4d": {"electrons_per_atom": 2.1, "centre_eV": -1.9, "lower_mark_eV": -5.2, "upper_mark_eV": -0.2}, "Ag 4d": {"electrons_per_atom": 9.7, "centre_eV": -5.09, "lower_mark_eV": -5.4, "upper_mark_eV": -4.7}}, "states_at_the_fermi_level_per_eV_per_atom": 0.76, "mean_states_per_eV_per_atom_in_ranges_from_the_fermi_level": {"−1.5 to 0 eV": 0.63, "−0.3 to 0 eV": 0.78, "0 to 0.3 eV": 1.01, "0 to 1.5 eV": 1.25}, "shares_at_the_fermi_level_percent": {"La 5d": 56, "Y 4d": 14, "La 4f": 6, "Ag 4d": 4, "the rest": 20}, "states_at_the_fermi_level_per_eV_per_atom_of_its_element": {"La 5d": 1.13, "La 4f": 0.12, "Y 4d": 0.83, "Ag 4d": 0.065}}, "structure": {"cell": {"a": 3.752, "c": 15.191}, "sites": [["La", "1a", 0, 0, 0], ["La", "2g", 0, 0, 0.2569], ["Y", "1b", 0, 0, 0.5], ["Ag", "2h", 0.5, 0.5, 0.1278], ["Ag", "2h", 0.5, 0.5, 0.3912]], "relaxed_in": "r²SCAN", "starting_structure": "a calculated one from the Alexandria database"}, "ground_state": {"method": "r²SCAN", "program": "our DFT code", "energy_above_hull_meV_per_atom": 10, "magnetic_order": "none"}, "notes_on_the_results": {"notes": ["Within 1.5 eV of the Fermi level the density of states, per eV and atom and averaged over about 0.1 eV, is highest (2.80) at the upper end of that range. Within 1.5 eV of the Fermi level it is lowest (0.22) at the lower end of that range."]}, "run_times": {"this_property": ["Our DFT code, r²SCAN single point with density of states (8 atoms, 300 k-points, 1,620-point k-mesh for the density of states): 20 s on 16 vCPUs (AMD EPYC)."]}}